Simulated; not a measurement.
{"formula": "YFeCoB2", "space_group": "I-4m2", "property": "electric field gradients and quadrupole couplings", "method": {"name": "r²SCAN", "program": "dft", "known_error": "In our tests on 74 crystals, 83 quadrupole couplings of various elements lay typically 10% from the measured ones, and within 25% four times in five, though small ones can be far off."}, "notes": ["The gradients are for atoms at rest. Vzz is the tensor's principal value of largest size. A coupling is the size of eQVzz/h, for the isotope's tabulated quadrupole moment Q (Stone, IAEA, INDC(NDS)-0833, 2021).", "The remaining notes are on the crystal's structure and ground state.", "r²SCAN puts the magnetic metals Cr, Fe and Co too low in energy beside many of their compounds, so one that has been made can seem unstable, most of all where that element is among its competing phases."], "caution": "Some of these results are doubtful; see the notes after them.", "values": {"sites": {"Y": {"Vzz_1e21_V_per_m2": -11.5, "asymmetry": 0.0}, "Fe": {"Vzz_1e21_V_per_m2": 5.12, "asymmetry": 0.0}, "Co": {"Vzz_1e21_V_per_m2": 3.92, "asymmetry": 0.0, "isotope": "59Co", "quadrupole_coupling_size_MHz": 39.8, "highest_NQR_line_MHz": 8.52}, "B": {"Vzz_1e21_V_per_m2": 1.28, "asymmetry": 0.21, "Vzz_axis": "along c", "isotope": "11B", "quadrupole_coupling_size_MHz": 1.25, "highest_NQR_line_MHz": 0.631}}}, "structure": {"cell": {"a": 3.597, "c": 9.277}, "sites": [["Y", "2a", 0, 0, 0], ["Fe", "2c", 0, 0.5, 0.25], ["Co", "2d", 0, 0.5, 0.75], ["B", "4e", 0, 0, 0.3363]], "relaxed_in": "r²SCAN", "starting_structure": "a calculated one from the Open Quantum Materials Database"}, "ground_state": {"method": "r²SCAN", "program": "dft", "energy_above_hull_meV_per_atom": 49, "magnetic_order": "none"}, "notes_on_the_results": {"notes": ["By Löwdin's projections, B's p orbital along the axis of Vzz holds 0.82 electrons, and the two across it 0.94 each on average. These counts move charge from anions to cations, so they compare only between sites with like neighbours, and to about 0.03 electron. In our tests an imbalance of under 0.2 electron followed the gradient poorly.", "At Y, Fe and Co, a coarser mesh of k-points may change the gradient by up to a quarter, or by 0.04 × 10²¹ V/m² where it is small."]}, "run_times": {"this_property": ["r²SCAN single point with electric field gradients, 2 runs (5 atoms): 24 s (3,087 k-points) and 39 s (6,561 k-points) on 4 vCPUs (AMD EPYC).", "r²SCAN single point (5 atoms, 1,600 k-points): 18 s on 4 vCPUs (AMD EPYC).", "Together these used 5.4 vCPU-minutes."]}}